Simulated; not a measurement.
{"formula": "MgInAlO4", "space_group": "P4_122", "property": "Pockels effect", "method": {"name": "r²SCAN perturbation theory for χ⁽²⁾, the Raman tensors, the Born charges and the vibrations at Γ, in a clamped cell at 0 K and at low optical frequency", "program": "The DFT code, with our own scripts for combining those by Veithen, Gonze and Ghosez's formula", "known_error": "In our tests on ten bulk crystals with gaps over 1.5 eV in r²SCAN, a main entry was typically 16% from the measured one and 0.6 to 1.3 times it, but three or four times off against films of AlN and GaN, and other entries were rougher."}, "notes": ["r is in Voigt's notation, with x, y and z along a, b and c. Symmetry gives the entries that aren't listed, and all change sign in the inverted crystal.", "Each largest value is over all polarisations of the light and directions of the field. The field's sense, which isn't given, is the one that makes r positive, and its parts' signs follow that.", "A field E changes the refractive index n by −n³rE/2.", "The remaining notes are on the crystal's structure and ground state.", "The gap in r²SCAN is typically 20 to 30% too narrow, by our tests."], "values": {"largest_r_pm_per_V": 0.02, "largest_n3r_pm_per_V": 0.14, "largest_n3r_over_the_permittivity_along_the_field_pm_per_V": 0.01, "of_the_largest_r": {"light_polarised": "at θ = 45° from z, at any φ", "field": "at θ = 90° from z and at the light's φ plus 90°", "electrons_part_pm_per_V": 0.0, "ions_part_pm_per_V": 0.02, "clamped_permittivity_along_the_field": 9.41, "vibrations_that_give_most": [{"frequency_cm-1": 619, "part_pm_per_V": -0.28, "kinetic_energy": "94% on O"}, {"frequency_cm-1": 553, "part_pm_per_V": 0.16, "kinetic_energy": "66% on O and 24% on Al"}, {"frequency_cm-1": 631, "part_pm_per_V": 0.14, "kinetic_energy": "82% on O and 15% on Al"}]}, "r_pm_per_V": {"r41": 0.02}, "electrons_parts_pm_per_V": {"r41": 0.0}, "ions_parts_pm_per_V": {"r41": 0.02}, "refractive_indices_for_light_polarised": {"across c": 1.877, "along c": 1.875}}, "structure": {"cell": {"a": 6.01, "c": 8.382}, "sites": [["Mg", "4a", 0, 0.2541, 0], ["In", "4c", 0.2503, 0.2503, 0.375], ["Al", "4b", 0.5, 0.2535, 0], ["O", "8d", 0.039, 0.2668, 0.7528], ["O", "8d", 0.2671, 0.4764, 0.9782]], "relaxed_in": "r²SCAN", "starting_structure": "a calculated one from the Open Quantum Materials Database"}, "ground_state": {"method": "r²SCAN", "program": "dft", "energy_above_hull_meV_per_atom": 26, "magnetic_order": "none"}, "notes_on_the_results": {"notes": ["The electrons' response keeps r²SCAN's own gap, which is about 3.1 eV on its k-mesh, though a mesh can miss the band edges. The cell is clamped, as above its acoustic resonances, so the part that a piezoelectric strain adds is left out.", "The product n³r is largest for about the same light and field as r.", "The ratio of n³r to the clamped permittivity along the field is largest for about the same light and field as r."]}, "run_times": {"this_property": ["r²SCAN DFPT Raman tensors and χ⁽²⁾ with their ground state (28 atoms, 18 k-points, 75-point k-mesh for the density and further k-points of its own for the field's response): 5.3 min on 16 vCPUs (Intel Xeon).", "r²SCAN DFPT Γ-point phonons, permittivity and Born charges with their ground state (28 atoms, 36 k-points, further k-points of its own for the field's response): 42 s on 16 vCPUs (AMD EPYC).", "Together these used 95 vCPU-minutes."]}}